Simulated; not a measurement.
{"formula": "ZrMnAs", "space_group": "Pnma", "property": "orbital make-up of the electronic states", "method": {"name": "r²SCAN, with Löwdin's projections of the states", "program": "our DFT code", "known_error": "In our tests on 61 crystals, our DFT code and VASP agreed within 0.05 eV on a centre and 1 point on a share nine times in ten, but another choice of orbitals often changes a share by 10 to 60% of itself, and typically moves a centre by 0.1 eV, or by 0.3 for an early metal's d and 0.7 for a metal's p."}, "notes": ["Our DFT code projects the states on free atoms' orbitals, made orthogonal by Löwdin's method, and our own script averages over energy, so counts and shares are approximate.", "A shell's centre is the mean energy of the middle 80% of its filled states, over all its element's atoms, and its marks are the means around their 10% and 90% points. Its count includes its share of the bonds, so a formally empty shell has one too.", "Energies are from the Fermi level, and states are counted down to −12 eV, or −17 for Zr 4d, As 4s and As 4p. A shell may have gaps between its marks, so its centre is a mean and needn't be a level. Weight in a distant band can pull a mark far out, and the centre too.", "Densities of states are of both spins, and are converged to about 5%, except beside narrow peaks and in dips. Those at the Fermi level are averaged over about 0.1 eV, so beside a steep edge they take in its tail.", "The rest of the states lies in shells that aren't named, such as most elements' outer s, or in no orbital, as between the atoms. Most metals' empty p shells aren't projected on, so their neighbours' counts and shares take in part of that weight.", "The remaining notes are on the crystal's structure and ground state.", "r²SCAN can give a metal moments that are too large, or that the real one lacks, and can choose the wrong order.", "r²SCAN's large moments on Mn made several metals' volumes over 5% too large in our tests."], "structure": {"cell": {"a": 6.675, "b": 3.776, "c": 7.886}, "sites": [["Zr", "4c", 0.0358, 0.25, 0.171], ["Mn", "4c", 0.1368, 0.25, 0.5595], ["As", "4c", 0.2621, 0.25, 0.8672]], "relaxed_in": "r²SCAN", "starting_structure": "a calculated one, made by putting other elements into a structure from the Materials Project or the Crystallography Open Database and relaxing it with the learned potential PET-OMat"}, "values": {"filled_shells": {"Zr 4d": {"electrons_per_atom": 3.3, "centre_eV": -2.6, "lower_mark_eV": -7.1, "upper_mark_eV": -0.5}, "Mn 3d": {"electrons_per_atom": 5.7, "centre_eV": -2.56, "lower_mark_eV": -4.6, "upper_mark_eV": -0.8}, "As 4s": {"electrons_per_atom": 1.5, "centre_eV": -12.46, "lower_mark_eV": -13.0, "upper_mark_eV": -10.5}, "As 4p": {"electrons_per_atom": 3.8, "centre_eV": -4.68, "lower_mark_eV": -6.3, "upper_mark_eV": -2.4}}, "states_at_the_fermi_level_per_eV_per_atom": 0.6, "mean_states_per_eV_per_atom_in_ranges_from_the_fermi_level": {"−1.5 to 0 eV": 0.6, "−0.3 to 0 eV": 0.46, "0 to 0.3 eV": 0.63, "0 to 1.5 eV": 0.6}, "shares_at_the_fermi_level_percent": {"Zr 4d": 46, "Mn 3d": 42, "As 4p": 4, "the rest": 7}, "states_at_the_fermi_level_per_eV_per_atom_of_its_element": {"Zr 4d": 0.83, "Mn 3d": 0.76, "As 4s": 0.008, "As 4p": 0.072}}, "ground_state": {"method": "r²SCAN", "program": "our DFT code", "energy_above_hull_meV_per_atom": 21, "magnetic_order": "antiferromagnetic"}, "notes_on_the_results": {"notes": ["Within 1.5 eV of the Fermi level the density of states, per eV and atom and averaged over about 0.1 eV, is highest (0.93) at +1.35 eV. Within 1.5 eV of the Fermi level it is lowest (0.42) at +0.65 eV.", "The remaining notes are on the crystal's structure and ground state.", "Against the structure on which the magnetic orders were first compared, the lowest one's relaxation shifts atoms by up to 0.05 Å."]}, "run_times": {"this_property": ["Our DFT code, r²SCAN single point with density of states (12 atoms, 300 k-points, 1,530-point k-mesh for the density of states, spin-polarised): 1.8 min on 16 vCPUs (AMD EPYC)."]}}